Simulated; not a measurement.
{"material": "amorphous Nd₀.₆Hf₀.₄O₁.₇ on GaN", "family": "amorphous insulators on GaN and silicon carbide", "design": {"channel": "GaN", "host": "Nd", "guest": "Hf", "share": 0.4, "nitrogen": 0}, "what": "one periodic stack of amorphous Nd₀.₆Hf₀.₄O₁.₇ and GaN(0001), with two interfaces", "formula": "Ga120Hf15Nd22H18N120O72", "method": "Quenched from the melt with the learned potential PET-MAD, and partly relaxed in r²SCAN (our DFT code) with the channel's inner planes held. The barriers use this stack's line-up, HSE06 edges for the channel, and dielectric-dependent PBE0 edges for the vibrating glass. The channel is two mirrored halves, whose backs are capped with hydrogen and face each other across a gap.", "check_against_measurements": {"summary": "Barriers for holes were compared with 18 photoemission values from three groups, mostly of simple oxides on GaN. A change of insulator within one group's values was 0.63 eV off, against 1.03 eV for predicting no change, but among the metal oxides alone it was hardly better than predicting no change. Barriers for electrons failed the same check (1.6 eV off, no better than no change), and oxynitrides, the interface's own dipole and the other properties are unchecked.", "properties": {"barrier for holes": {"bar": "missed, with an error in a change of 0.63 eV, where 0.5 was allowed and predicting no change gives 1.03", "least_change_taken_as_resolved": "0.65 eV"}}, "failed": {"barrier for electrons": "an error in a change of 1.63 eV, against a bar of 0.50 and 1.60 for predicting no change"}}, "known_limit": "Against 12 measured cases on GaN and SiC, ten of this method's conduction edges were within about 0.8 eV, as often high as low. MgO's was about 3 eV too low, and that of an oxide of Al and Ti 1.5 eV too high. So a change in the barrier for electrons between insulators was no better than predicting none. Where our DFT code holds a lanthanide's 4f shell in the core, it uses pslibrary's PAW files with an added f projector. That projector was set by agreement with VASP, so a repeat in VASP isn't wholly independent.", "caveats": ["The learned potential treated Nd as La. DFT has Nd with its 4f shell in the core, so the edges leave out any 4f levels.", "By our own rule, a cell is partly crystallised if its cations' strongest Bragg peak is over half a perfect crystal's. Glassy ones have 0.15 to 0.4 of it, and some lie between.", "The hybrid's gaps of these glasses can miss those of real films by about 2 eV either way. Silica's is 9.9 eV against a measured 8.9 (Afanas'ev and Stesmans, 2000), and MgO's barriers on GaN are 2.3 eV for holes and 0.1 for electrons, against a measured 1.2 and 2.8 (Supardan and colleagues, 2019)."], "quench_ps": 13.8, "partly_crystallised": false, "strongest_bragg_peak_of_the_cations": 0.26, "barriers_ev": {"electrons": 2.143, "holes": 0.416}, "r2scan_gap_at_one_k_point_ev": 1.938, "largest_force_left_ev_angstrom": 0.204, "structure_from_learned_potential": {"lattice_angstrom": [[9.567, 5.524, 0.0], [-9.567, 5.524, 0.0], [0.0, 0.0, 46.283]], "sites_fractional": [["Ga", 0.0027, 0.4986, 0.6097], ["Ga", 0.163, 0.8351, 0.6073], ["Ga", 0.9872, 0.9906, 0.6053], ["Ga", 0.156, 0.3224, 0.6041], ["Ga", 0.3414, 0.6578, 0.6061], ["Ga", 0.3271, 0.1637, 0.6083], ["Ga", 0.4997, 0.4983, 0.5961], ["Ga", 0.664, 0.8355, 0.596], ["Ga", 0.4909, 0.9929, 0.6075], ["Ga", 0.6679, 0.333, 0.6106], ["Ga", 0.8334, 0.6642, 0.6084], ["Ga", 0.8294, 0.1672, 0.6066], ["N", 0.1721, 0.6663, 0.595], ["N", 0.33, 0.0006, 0.5928], ["N", 0.1583, 0.1567, 0.592], ["N", 0.3278, 0.489, 0.5902], ["N", 0.4953, 0.8304, 0.5907], ["N", 0.5003, 0.3305, 0.5935], ["N", 0.6669, 0.6678, 0.5913], ["N", 0.8292, 0.003, 0.5904], ["N", 0.6594, 0.1631, 0.5939], ["N", 0.8345, 0.4977, 0.5943], ["N", 0.9943, 0.8272, 0.592], ["N", 0.9949, 0.3328, 0.5919], ["Ga", 0.1661, 0.6663, 0.5515], ["Ga", 0.3325, 0.9998, 0.5507], ["Ga", 0.1663, 0.1651, 0.5501], ["Ga", 0.3303, 0.4989, 0.5482], ["Ga", 0.4968, 0.8336, 0.5485], ["Ga", 0.5003, 0.3289, 0.5498], ["Ga", 0.6695, 0.6671, 0.5478], ["Ga", 0.8361, 0.0037, 0.5484], ["Ga", 0.6656, 0.1663, 0.5513], ["Ga", 0.8339, 0.499, 0.5516], ["Ga", 0.9998, 0.8324, 0.5502], ["Ga", 0.9988, 0.3341, 0.5501], ["N", 0.0, 0.5, 0.5363], ["N", 0.1667, 0.8333, 0.5363], ["N", 0.0, 0.0, 0.5363], ["N", 0.1667, 0.3333, 0.5363], ["N", 0.3333, 0.6667, 0.5363], ["N", 0.3333, 0.1667, 0.5363], ["N", 0.5, 0.5, 0.5363], ["N", 0.6667, 0.8333, 0.5363], ["N", 0.5, 0.0, 0.5363], ["N", 0.6667, 0.3333, 0.5363], ["N", 0.8333, 0.6667, 0.5363], ["N", 0.8333, 0.1667, 0.5363], ["Ga", 0.0, 0.5, 0.494], ["Ga", 0.1667, 0.8333, 0.494], ["Ga", 0.0, 0.0, 0.494], ["Ga", 0.1667, 0.3333, 0.494], ["Ga", 0.3333, 0.6667, 0.494], ["Ga", 0.3333, 0.1667, 0.494], ["Ga", 0.5, 0.5, 0.494], ["Ga", 0.6667, 0.8333, 0.494], ["Ga", 0.5, 0.0, 0.494], ["Ga", 0.6667, 0.3333, 0.494], ["Ga", 0.8333, 0.6667, 0.494], ["Ga", 0.8333, 0.1667, 0.494], ["N", 0.1667, 0.6667, 0.4802], ["N", 0.3333, 1.0, 0.4802], ["N", 0.1667, 0.1667, 0.4802], ["N", 0.3333, 0.5, 0.4802], ["N", 0.5, 0.8333, 0.4802], ["N", 0.5, 0.3333, 0.4802], ["N", 0.6667, 0.6667, 0.4802], ["N", 0.8333, 1.0, 0.4802], ["N", 0.6667, 0.1667, 0.4802], ["N", 0.8333, 0.5, 0.4802], ["N", 0.0, 0.8333, 0.4802], ["N", 1.0, 0.3333, 0.4802], ["Ga", 0.1667, 0.6667, 0.4379], ["Ga", 0.3333, 1.0, 0.4379], ["Ga", 0.1667, 0.1667, 0.4379], ["Ga", 0.3333, 0.5, 0.4379], ["Ga", 0.5, 0.8333, 0.4379], ["Ga", 0.5, 0.3333, 0.4379], ["Ga", 0.6667, 0.6667, 0.4379], ["Ga", 0.8333, 1.0, 0.4379], ["Ga", 0.6667, 0.1667, 0.4379], ["Ga", 0.8333, 0.5, 0.4379], ["Ga", 0.0, 0.8333, 0.4379], ["Ga", 1.0, 0.3333, 0.4379], ["N", 0.0, 0.5, 0.424], ["N", 0.1667, 0.8333, 0.424], ["N", 0.0, 0.0, 0.424], ["N", 0.1667, 0.3333, 0.424], ["N", 0.3333, 0.6667, 0.424], ["N", 0.3333, 0.1667, 0.424], ["N", 0.5, 0.5, 0.424], ["N", 0.6667, 0.8333, 0.424], ["N", 0.5, 0.0, 0.424], ["N", 0.6667, 0.3333, 0.424], ["N", 0.8333, 0.6667, 0.424], ["N", 0.8333, 0.1667, 0.424], ["Ga", 0.0, 0.5, 0.3818], ["Ga", 0.1667, 0.8333, 0.3818], ["Ga", 0.0, 0.0, 0.3818], ["Ga", 0.1667, 0.3333, 0.3818], ["Ga", 0.3333, 0.6667, 0.3818], ["Ga", 0.3333, 0.1667, 0.3818], ["Ga", 0.5, 0.5, 0.3818], ["Ga", 0.6667, 0.8333, 0.3818], ["Ga", 0.5, 0.0, 0.3818], ["Ga", 0.6667, 0.3333, 0.3818], ["Ga", 0.8333, 0.6667, 0.3818], ["Ga", 0.8333, 0.1667, 0.3818], ["N", 0.1667, 0.6667, 0.3679], ["N", 0.3333, 1.0, 0.3679], ["N", 0.1667, 0.1667, 0.3679], ["N", 0.3333, 0.5, 0.3679], ["N", 0.5, 0.8333, 0.3679], ["N", 0.5, 0.3333, 0.3679], ["N", 0.6667, 0.6667, 0.3679], ["N", 0.8333, 1.0, 0.3679], ["N", 0.6667, 0.1667, 0.3679], ["N", 0.8333, 0.5, 0.3679], ["N", 0.0, 0.8333, 0.3679], ["N", 1.0, 0.3333, 0.3679], ["H", 0.3333, 1.0, 0.3459], ["H", 0.1667, 0.1667, 0.3459], ["H", 0.3333, 0.5, 0.3459], ["H", 0.5, 0.8333, 0.3459], ["H", 0.6667, 0.6667, 0.3459], ["H", 0.6667, 0.1667, 0.3459], ["H", 0.8333, 0.5, 0.3459], ["H", 0.0, 0.8333, 0.3459], ["H", 1.0, 0.3333, 0.3459], ["Ga", 0.0014, 0.5013, 0.0001], ["Ga", 0.1725, 0.8351, 0.9996], ["Ga", 0.0021, 0.9993, 0.9992], ["Ga", 0.1689, 0.333, 0.9999], ["Ga", 0.3336, 0.6652, 0.0002], ["Ga", 0.3372, 0.1637, 0.0021], ["Ga", 0.5004, 0.4999, 0.0023], ["Ga", 0.6665, 0.833, 0.999], ["Ga", 0.5067, 0.0014, 0.0036], ["Ga", 0.6675, 0.3342, 0.9998], ["Ga", 0.8341, 0.6661, 0.0013], ["Ga", 0.8336, 0.1667, 0.0001], ["N", 0.167, 0.6674, 0.0138], ["N", 0.3367, 0.9973, 0.0151], ["N", 0.1693, 0.166, 0.0135], ["N", 0.3327, 0.4983, 0.0145], ["N", 0.5019, 0.8307, 0.0139], ["N", 0.5021, 0.3334, 0.0145], ["N", 0.6683, 0.6697, 0.014], ["N", 0.8329, 0.9986, 0.0129], ["N", 0.6713, 0.1701, 0.0148], ["N", 0.8348, 0.5005, 0.014], ["N", 0.0039, 0.8337, 0.0129], ["N", 0.001, 0.3327, 0.0133], ["Ga", 0.1666, 0.6669, 0.056], ["Ga", 0.3331, 0.9991, 0.0569], ["Ga", 0.1668, 0.1668, 0.056], ["Ga", 0.3328, 0.4995, 0.0564], ["Ga", 0.5004, 0.8321, 0.0564], ["Ga", 0.5008, 0.3333, 0.0565], ["Ga", 0.6671, 0.6677, 0.0564], ["Ga", 0.8331, 0.9996, 0.0557], ["Ga", 0.6681, 0.168, 0.0567], ["Ga", 0.8337, 0.4999, 0.0562], ["Ga", 0.0011, 0.8338, 0.0558], ["Ga", 0.0003, 0.3334, 0.0559], ["N", 0.0, 0.5, 0.0699], ["N", 0.1667, 0.8333, 0.0699], ["N", 0.0, 0.0, 0.0699], ["N", 0.1667, 0.3333, 0.0699], ["N", 0.3333, 0.6667, 0.0699], ["N", 0.3333, 0.1667, 0.0699], ["N", 0.5, 0.5, 0.0699], ["N", 0.6667, 0.8333, 0.0699], ["N", 0.5, 0.0, 0.0699], ["N", 0.6667, 0.3333, 0.0699], ["N", 0.8333, 0.6667, 0.0699], ["N", 0.8333, 0.1667, 0.0699], ["Ga", 0.0, 0.5, 0.1122], ["Ga", 0.1667, 0.8333, 0.1122], ["Ga", 0.0, 0.0, 0.1122], ["Ga", 0.1667, 0.3333, 0.1122], ["Ga", 0.3333, 0.6667, 0.1122], ["Ga", 0.3333, 0.1667, 0.1122], ["Ga", 0.5, 0.5, 0.1122], ["Ga", 0.6667, 0.8333, 0.1122], ["Ga", 0.5, 0.0, 0.1122], ["Ga", 0.6667, 0.3333, 0.1122], ["Ga", 0.8333, 0.6667, 0.1122], ["Ga", 0.8333, 0.1667, 0.1122], ["N", 0.1667, 0.6667, 0.1261], ["N", 0.3333, 1.0, 0.1261], ["N", 0.1667, 0.1667, 0.1261], ["N", 0.3333, 0.5, 0.1261], ["N", 0.5, 0.8333, 0.1261], ["N", 0.5, 0.3333, 0.1261], ["N", 0.6667, 0.6667, 0.1261], ["N", 0.8333, 1.0, 0.1261], ["N", 0.6667, 0.1667, 0.1261], ["N", 0.8333, 0.5, 0.1261], ["N", 0.0, 0.8333, 0.1261], ["N", 1.0, 0.3333, 0.1261], ["Ga", 0.1667, 0.6667, 0.1683], ["Ga", 0.3333, 1.0, 0.1683], ["Ga", 0.1667, 0.1667, 0.1683], ["Ga", 0.3333, 0.5, 0.1683], ["Ga", 0.5, 0.8333, 0.1683], ["Ga", 0.5, 0.3333, 0.1683], ["Ga", 0.6667, 0.6667, 0.1683], ["Ga", 0.8333, 1.0, 0.1683], ["Ga", 0.6667, 0.1667, 0.1683], ["Ga", 0.8333, 0.5, 0.1683], ["Ga", 0.0, 0.8333, 0.1683], ["Ga", 1.0, 0.3333, 0.1683], ["N", 0.0, 0.5, 0.1822], ["N", 0.1667, 0.8333, 0.1822], ["N", 0.0, 0.0, 0.1822], ["N", 0.1667, 0.3333, 0.1822], ["N", 0.3333, 0.6667, 0.1822], ["N", 0.3333, 0.1667, 0.1822], ["N", 0.5, 0.5, 0.1822], ["N", 0.6667, 0.8333, 0.1822], ["N", 0.5, 0.0, 0.1822], ["N", 0.6667, 0.3333, 0.1822], ["N", 0.8333, 0.6667, 0.1822], ["N", 0.8333, 0.1667, 0.1822], ["Ga", 0.0, 0.5, 0.2245], ["Ga", 0.1667, 0.8333, 0.2245], ["Ga", 0.0, 0.0, 0.2245], ["Ga", 0.1667, 0.3333, 0.2245], ["Ga", 0.3333, 0.6667, 0.2245], ["Ga", 0.3333, 0.1667, 0.2245], ["Ga", 0.5, 0.5, 0.2245], ["Ga", 0.6667, 0.8333, 0.2245], ["Ga", 0.5, 0.0, 0.2245], ["Ga", 0.6667, 0.3333, 0.2245], ["Ga", 0.8333, 0.6667, 0.2245], ["Ga", 0.8333, 0.1667, 0.2245], ["N", 0.1667, 0.6667, 0.2383], ["N", 0.3333, 1.0, 0.2383], ["N", 0.1667, 0.1667, 0.2383], ["N", 0.3333, 0.5, 0.2383], ["N", 0.5, 0.8333, 0.2383], ["N", 0.5, 0.3333, 0.2383], ["N", 0.6667, 0.6667, 0.2383], ["N", 0.8333, 1.0, 0.2383], ["N", 0.6667, 0.1667, 0.2383], ["N", 0.8333, 0.5, 0.2383], ["N", 0.0, 0.8333, 0.2383], ["N", 1.0, 0.3333, 0.2383], ["H", 0.3333, 1.0, 0.2603], ["H", 0.1667, 0.1667, 0.2603], ["H", 0.3333, 0.5, 0.2603], ["H", 0.5, 0.8333, 0.2603], ["H", 0.6667, 0.6667, 0.2603], ["H", 0.6667, 0.1667, 0.2603], ["H", 0.8333, 0.5, 0.2603], ["H", 0.0, 0.8333, 0.2603], ["H", 1.0, 0.3333, 0.2603], ["O", 0.8334, 0.0196, 0.9087], ["O", 0.6817, 0.3367, 0.9605], ["O", 0.242, 0.0905, 0.8138], ["Hf", 0.0358, 0.8251, 0.7398], ["Nd", 0.1085, 0.0091, 0.6718], ["Nd", 0.9292, 0.2614, 0.8676], ["O", 0.4576, 0.2574, 0.7634], ["O", 0.1817, 0.4221, 0.6977], ["Hf", 0.7251, 0.5264, 0.875], ["Hf", 0.1835, 0.5195, 0.9342], ["Nd", 0.2613, 0.7287, 0.6671], ["O", 0.7062, 0.4444, 0.7265], ["O", 0.3173, 0.6503, 0.9615], ["O", 0.712, 0.1862, 0.9087], ["O", 0.5712, 0.5763, 0.6899], ["O", 0.6306, 0.6423, 0.8569], ["O", 0.0697, 0.8733, 0.882], ["O", 0.8355, 0.1721, 0.6462], ["O", 0.561, 0.501, 0.9055], ["Nd", 0.7567, 0.7095, 0.7947], ["Nd", 0.226, 0.7321, 0.8647], ["O", 0.4024, 0.1277, 0.9057], ["O", 0.6667, 0.9418, 0.7002], ["Hf", 0.3625, 0.1245, 0.7332], ["Hf", 0.5522, 0.1126, 0.8767], ["Hf", 0.9988, 0.3102, 0.6716], ["O", 0.7893, 0.648, 0.6462], ["O", 0.695, 0.0879, 0.8519], ["O", 0.5564, 0.1186, 0.8013], ["O", 0.1648, 0.3296, 0.9591], ["O", 0.7271, 0.0625, 0.7686], ["O", 0.7954, 0.9235, 0.8178], ["Nd", 0.0462, 0.0997, 0.7995], ["Nd", 0.3724, 0.3184, 0.9311], ["Hf", 0.6687, 0.0016, 0.9325], ["O", 0.4699, 0.9492, 0.646], ["O", 0.0108, 0.1556, 0.6951], ["O", 0.4911, 0.9416, 0.9086], ["Nd", 0.3737, 0.4179, 0.6651], ["Hf", 0.8298, 0.3563, 0.9349], ["O", 0.5316, 0.0091, 0.9632], ["O", 0.317, 0.4991, 0.9077], ["O", 0.8197, 0.667, 0.9611], ["O", 0.3584, 0.2886, 0.7094], ["O", 0.2901, 0.4401, 0.7522], ["Nd", 0.633, 0.1256, 0.6756], ["O", 0.0328, 0.1999, 0.7569], ["O", 0.0022, 0.0091, 0.9599], ["O", 0.3778, 0.9829, 0.8544], ["Nd", 0.7334, 0.2955, 0.7575], ["O", 0.0009, 0.3349, 0.916], ["O", 0.5249, 0.5215, 0.7944], ["O", 0.3369, 0.7219, 0.7098], ["O", 0.5123, 0.0896, 0.7204], ["Nd", 0.0066, 0.7402, 0.9253], ["O", 0.0205, 0.4969, 0.6502], ["Hf", 0.9474, 0.5455, 0.8084], ["O", 0.3158, 0.1856, 0.6471], ["O", 0.2002, 0.8583, 0.9587], ["O", 0.8668, 0.3259, 0.7004], ["Nd", 0.5351, 0.5013, 0.7388], ["Nd", 0.3499, 0.5784, 0.7983], ["Nd", 0.3104, 0.9189, 0.7996], ["O", 0.0005, 0.4976, 0.9596], ["Hf", 0.009, 0.1557, 0.9348], ["O", 0.0195, 0.1157, 0.8507], ["O", 0.4886, 0.835, 0.8046], ["O", 0.1504, 0.3221, 0.6432], ["Nd", 0.2259, 0.0975, 0.8664], ["Nd", 0.8517, 0.8835, 0.8675], ["O", 0.8976, 0.8293, 0.7067], ["O", 0.9888, 0.4424, 0.84], ["O", 0.3931, 0.6369, 0.643], ["O", 0.6341, 0.747, 0.7536], ["Hf", 0.4318, 0.5296, 0.8713], ["O", 0.3671, 0.3515, 0.8527], ["O", 0.1372, 0.7193, 0.8206], ["O", 0.1534, 0.6527, 0.9101], ["O", 0.2876, 0.6993, 0.7687], ["O", 0.5098, 0.5065, 0.9625], ["O", 0.617, 0.3166, 0.8636], ["O", 0.6665, 0.3298, 0.6501], ["Nd", 0.1282, 0.5535, 0.7374], ["O", 0.2498, 0.9291, 0.7514], ["O", 0.8495, 0.622, 0.8413], ["O", 0.1513, 0.8455, 0.6466], ["O", 0.6574, 0.8273, 0.9554], ["Hf", 0.3769, 0.0024, 0.94], ["O", 0.0532, 0.6918, 0.7109], ["Nd", 0.5057, 0.3103, 0.8134], ["Nd", 0.8264, 0.5227, 0.6834], ["Hf", 0.6585, 0.008, 0.8094], ["O", 0.9678, 0.4328, 0.7761], ["O", 0.8279, 0.1614, 0.9586], ["Hf", 0.1728, 0.2715, 0.7257], ["O", 0.1537, 0.1747, 0.9083], ["O", 0.1506, 0.0565, 0.7248], ["O", 0.9631, 0.6867, 0.7724], ["O", 0.9265, 0.9519, 0.6428], ["O", 0.3635, 0.1493, 0.9629], ["O", 0.8417, 0.4958, 0.9056], ["O", 0.341, 0.6151, 0.8493], ["Hf", 0.6638, 0.6561, 0.9389], ["Nd", 0.8492, 0.9964, 0.7337], ["O", 0.7374, 0.439, 0.7962], ["Nd", 0.4969, 0.857, 0.7411], ["Nd", 0.7152, 0.7906, 0.6714], ["O", 0.7981, 0.7192, 0.9045], ["O", 0.9463, 0.9101, 0.7685]]}, "structure_after_r2scan": {"lattice_angstrom": [[9.567, 5.524, 0.0], [-9.567, 5.524, 0.0], [0.0, 0.0, 46.283]], "sites_fractional": [["Ga", 0.9998, 0.5013, 0.6101], ["Ga", 0.1628, 0.8457, 0.6081], ["Ga", 0.9832, 0.9896, 0.606], ["Ga", 0.1537, 0.3217, 0.6067], ["Ga", 0.3334, 0.6606, 0.6071], ["Ga", 0.3324, 0.1739, 0.6087], ["Ga", 0.4984, 0.4979, 0.5975], ["Ga", 0.6625, 0.8367, 0.5974], ["Ga", 0.4897, 0.9951, 0.6083], ["Ga", 0.6674, 0.3333, 0.6111], ["Ga", 0.8307, 0.6644, 0.6095], ["Ga", 0.8282, 0.1688, 0.6075], ["N", 0.1677, 0.6718, 0.5954], ["N", 0.3314, 0.0072, 0.593], ["N", 0.1571, 0.1577, 0.593], ["N", 0.326, 0.4904, 0.5919], ["N", 0.4927, 0.8298, 0.5915], ["N", 0.5036, 0.3336, 0.5925], ["N", 0.665, 0.6686, 0.5918], ["N", 0.8271, 0.0043, 0.5907], ["N", 0.6593, 0.1639, 0.5939], ["N", 0.8327, 0.4992, 0.5945], ["N", 0.9909, 0.828, 0.5922], ["N", 0.9956, 0.3353, 0.5928], ["Ga", 0.1652, 0.6674, 0.552], ["Ga", 0.3328, 0.0009, 0.5511], ["Ga", 0.166, 0.1653, 0.551], ["Ga", 0.3298, 0.4985, 0.5494], ["Ga", 0.4967, 0.8337, 0.5493], ["Ga", 0.5009, 0.3296, 0.55], ["Ga", 0.6693, 0.6671, 0.5486], ["Ga", 0.8356, 0.0037, 0.5489], ["Ga", 0.6655, 0.1664, 0.5517], ["Ga", 0.8335, 0.4991, 0.552], ["Ga", 0.9993, 0.8323, 0.5507], ["Ga", 0.999, 0.3343, 0.5509], ["N", 0.0, 0.5, 0.5363], ["N", 0.1667, 0.8333, 0.5363], ["N", 0.0, 0.0, 0.5363], ["N", 0.1667, 0.3333, 0.5363], ["N", 0.3333, 0.6667, 0.5363], ["N", 0.3333, 0.1667, 0.5363], ["N", 0.5, 0.5, 0.5363], ["N", 0.6667, 0.8333, 0.5363], ["N", 0.5, 0.0, 0.5363], ["N", 0.6667, 0.3333, 0.5363], ["N", 0.8333, 0.6667, 0.5363], ["N", 0.8333, 0.1667, 0.5363], ["Ga", 0.0, 0.5, 0.494], ["Ga", 0.1667, 0.8333, 0.494], ["Ga", 0.0, 0.0, 0.494], ["Ga", 0.1667, 0.3333, 0.494], ["Ga", 0.3333, 0.6667, 0.494], ["Ga", 0.3333, 0.1667, 0.494], ["Ga", 0.5, 0.5, 0.494], ["Ga", 0.6667, 0.8333, 0.494], ["Ga", 0.5, 0.0, 0.494], ["Ga", 0.6667, 0.3333, 0.494], ["Ga", 0.8333, 0.6667, 0.494], ["Ga", 0.8333, 0.1667, 0.494], ["N", 0.1667, 0.6667, 0.4802], ["N", 0.3333, 1.0, 0.4802], ["N", 0.1667, 0.1667, 0.4802], ["N", 0.3333, 0.5, 0.4802], ["N", 0.5, 0.8333, 0.4802], ["N", 0.5, 0.3333, 0.4802], ["N", 0.6667, 0.6667, 0.4802], ["N", 0.8333, 1.0, 0.4802], ["N", 0.6667, 0.1667, 0.4802], ["N", 0.8333, 0.5, 0.4802], ["N", 0.0, 0.8333, 0.4802], ["N", 1.0, 0.3333, 0.4802], ["Ga", 0.1667, 0.6667, 0.4379], ["Ga", 0.3333, 1.0, 0.4379], ["Ga", 0.1667, 0.1667, 0.4379], ["Ga", 0.3333, 0.5, 0.4379], ["Ga", 0.5, 0.8333, 0.4379], ["Ga", 0.5, 0.3333, 0.4379], ["Ga", 0.6667, 0.6667, 0.4379], ["Ga", 0.8333, 1.0, 0.4379], ["Ga", 0.6667, 0.1667, 0.4379], ["Ga", 0.8333, 0.5, 0.4379], ["Ga", 0.0, 0.8333, 0.4379], ["Ga", 1.0, 0.3333, 0.4379], ["N", 0.0, 0.5, 0.424], ["N", 0.1667, 0.8333, 0.424], ["N", 0.0, 0.0, 0.424], ["N", 0.1667, 0.3333, 0.424], ["N", 0.3333, 0.6667, 0.424], ["N", 0.3333, 0.1667, 0.424], ["N", 0.5, 0.5, 0.424], ["N", 0.6667, 0.8333, 0.424], ["N", 0.5, 0.0, 0.424], ["N", 0.6667, 0.3333, 0.424], ["N", 0.8333, 0.6667, 0.424], ["N", 0.8333, 0.1667, 0.424], ["Ga", 0.0, 0.5, 0.3818], ["Ga", 0.1667, 0.8333, 0.3818], ["Ga", 0.0, 0.0, 0.3818], ["Ga", 0.1667, 0.3333, 0.3818], ["Ga", 0.3333, 0.6667, 0.3818], ["Ga", 0.3333, 0.1667, 0.3818], ["Ga", 0.5, 0.5, 0.3818], ["Ga", 0.6667, 0.8333, 0.3818], ["Ga", 0.5, 0.0, 0.3818], ["Ga", 0.6667, 0.3333, 0.3818], ["Ga", 0.8333, 0.6667, 0.3818], ["Ga", 0.8333, 0.1667, 0.3818], ["N", 0.1667, 0.6667, 0.3679], ["N", 0.3333, 1.0, 0.3679], ["N", 0.1667, 0.1667, 0.3679], ["N", 0.3333, 0.5, 0.3679], ["N", 0.5, 0.8333, 0.3679], ["N", 0.5, 0.3333, 0.3679], ["N", 0.6667, 0.6667, 0.3679], ["N", 0.8333, 1.0, 0.3679], ["N", 0.6667, 0.1667, 0.3679], ["N", 0.8333, 0.5, 0.3679], ["N", 0.0, 0.8333, 0.3679], ["N", 1.0, 0.3333, 0.3679], ["H", 0.3333, 1.0, 0.3459], ["H", 0.1667, 0.1667, 0.3459], ["H", 0.3333, 0.5, 0.3459], ["H", 0.5, 0.8333, 0.3459], ["H", 0.6667, 0.6667, 0.3459], ["H", 0.6667, 0.1667, 0.3459], ["H", 0.8333, 0.5, 0.3459], ["H", 0.0, 0.8333, 0.3459], ["H", 1.0, 0.3333, 0.3459], ["Ga", 0.0044, 0.5035, 0.999], ["Ga", 0.1734, 0.8369, 0.9983], ["Ga", 0.0038, 0.0015, 0.9989], ["Ga", 0.1716, 0.3351, 0.999], ["Ga", 0.3352, 0.6665, 0.9994], ["Ga", 0.3391, 0.166, 0.0015], ["Ga", 0.5028, 0.5014, 0.0016], ["Ga", 0.6683, 0.8342, 0.998], ["Ga", 0.5081, 0.0029, 0.0026], ["Ga", 0.6705, 0.3359, 0.9995], ["Ga", 0.8373, 0.668, 0.0003], ["Ga", 0.8355, 0.1683, 0.9993], ["N", 0.1692, 0.6699, 0.0132], ["N", 0.338, 0.9986, 0.0145], ["N", 0.1714, 0.1682, 0.0134], ["N", 0.3352, 0.5001, 0.0141], ["N", 0.5038, 0.8325, 0.0134], ["N", 0.5047, 0.335, 0.0143], ["N", 0.6712, 0.6714, 0.0136], ["N", 0.8341, 0.0, 0.0127], ["N", 0.6728, 0.1709, 0.0145], ["N", 0.8381, 0.5028, 0.0137], ["N", 0.006, 0.8358, 0.0127], ["N", 0.0034, 0.3346, 0.0127], ["Ga", 0.1668, 0.6673, 0.0555], ["Ga", 0.3332, 0.9991, 0.0564], ["Ga", 0.1671, 0.1672, 0.0557], ["Ga", 0.333, 0.4997, 0.056], ["Ga", 0.5006, 0.8324, 0.0558], ["Ga", 0.501, 0.3336, 0.0562], ["Ga", 0.6676, 0.6681, 0.0559], ["Ga", 0.833, 0.9997, 0.0553], ["Ga", 0.6682, 0.168, 0.0563], ["Ga", 0.8342, 0.5004, 0.0558], ["Ga", 0.0013, 0.8339, 0.0554], ["Ga", 0.0005, 0.3336, 0.0554], ["N", 0.0, 0.5, 0.0699], ["N", 0.1667, 0.8333, 0.0699], ["N", 0.0, 0.0, 0.0699], ["N", 0.1667, 0.3333, 0.0699], ["N", 0.3333, 0.6667, 0.0699], ["N", 0.3333, 0.1667, 0.0699], ["N", 0.5, 0.5, 0.0699], ["N", 0.6667, 0.8333, 0.0699], ["N", 0.5, 0.0, 0.0699], ["N", 0.6667, 0.3333, 0.0699], ["N", 0.8333, 0.6667, 0.0699], ["N", 0.8333, 0.1667, 0.0699], ["Ga", 0.0, 0.5, 0.1122], ["Ga", 0.1667, 0.8333, 0.1122], ["Ga", 0.0, 0.0, 0.1122], ["Ga", 0.1667, 0.3333, 0.1122], ["Ga", 0.3333, 0.6667, 0.1122], ["Ga", 0.3333, 0.1667, 0.1122], ["Ga", 0.5, 0.5, 0.1122], ["Ga", 0.6667, 0.8333, 0.1122], ["Ga", 0.5, 0.0, 0.1122], ["Ga", 0.6667, 0.3333, 0.1122], ["Ga", 0.8333, 0.6667, 0.1122], ["Ga", 0.8333, 0.1667, 0.1122], ["N", 0.1667, 0.6667, 0.1261], ["N", 0.3333, 1.0, 0.1261], ["N", 0.1667, 0.1667, 0.1261], ["N", 0.3333, 0.5, 0.1261], ["N", 0.5, 0.8333, 0.1261], ["N", 0.5, 0.3333, 0.1261], ["N", 0.6667, 0.6667, 0.1261], ["N", 0.8333, 1.0, 0.1261], ["N", 0.6667, 0.1667, 0.1261], ["N", 0.8333, 0.5, 0.1261], ["N", 0.0, 0.8333, 0.1261], ["N", 1.0, 0.3333, 0.1261], ["Ga", 0.1667, 0.6667, 0.1683], ["Ga", 0.3333, 1.0, 0.1683], ["Ga", 0.1667, 0.1667, 0.1683], ["Ga", 0.3333, 0.5, 0.1683], ["Ga", 0.5, 0.8333, 0.1683], ["Ga", 0.5, 0.3333, 0.1683], ["Ga", 0.6667, 0.6667, 0.1683], ["Ga", 0.8333, 1.0, 0.1683], ["Ga", 0.6667, 0.1667, 0.1683], ["Ga", 0.8333, 0.5, 0.1683], ["Ga", 0.0, 0.8333, 0.1683], ["Ga", 1.0, 0.3333, 0.1683], ["N", 0.0, 0.5, 0.1822], ["N", 0.1667, 0.8333, 0.1822], ["N", 0.0, 0.0, 0.1822], ["N", 0.1667, 0.3333, 0.1822], ["N", 0.3333, 0.6667, 0.1822], ["N", 0.3333, 0.1667, 0.1822], ["N", 0.5, 0.5, 0.1822], ["N", 0.6667, 0.8333, 0.1822], ["N", 0.5, 0.0, 0.1822], ["N", 0.6667, 0.3333, 0.1822], ["N", 0.8333, 0.6667, 0.1822], ["N", 0.8333, 0.1667, 0.1822], ["Ga", 0.0, 0.5, 0.2245], ["Ga", 0.1667, 0.8333, 0.2245], ["Ga", 0.0, 0.0, 0.2245], ["Ga", 0.1667, 0.3333, 0.2245], ["Ga", 0.3333, 0.6667, 0.2245], ["Ga", 0.3333, 0.1667, 0.2245], ["Ga", 0.5, 0.5, 0.2245], ["Ga", 0.6667, 0.8333, 0.2245], ["Ga", 0.5, 0.0, 0.2245], ["Ga", 0.6667, 0.3333, 0.2245], ["Ga", 0.8333, 0.6667, 0.2245], ["Ga", 0.8333, 0.1667, 0.2245], ["N", 0.1667, 0.6667, 0.2383], ["N", 0.3333, 1.0, 0.2383], ["N", 0.1667, 0.1667, 0.2383], ["N", 0.3333, 0.5, 0.2383], ["N", 0.5, 0.8333, 0.2383], ["N", 0.5, 0.3333, 0.2383], ["N", 0.6667, 0.6667, 0.2383], ["N", 0.8333, 1.0, 0.2383], ["N", 0.6667, 0.1667, 0.2383], ["N", 0.8333, 0.5, 0.2383], ["N", 0.0, 0.8333, 0.2383], ["N", 1.0, 0.3333, 0.2383], ["H", 0.3333, 1.0, 0.2603], ["H", 0.1667, 0.1667, 0.2603], ["H", 0.3333, 0.5, 0.2603], ["H", 0.5, 0.8333, 0.2603], ["H", 0.6667, 0.6667, 0.2603], ["H", 0.6667, 0.1667, 0.2603], ["H", 0.8333, 0.5, 0.2603], ["H", 0.0, 0.8333, 0.2603], ["H", 1.0, 0.3333, 0.2603], ["O", 0.8363, 0.0233, 0.9079], ["O", 0.6934, 0.3414, 0.9606], ["O", 0.2385, 0.0867, 0.8153], ["Hf", 0.0382, 0.8341, 0.7378], ["Nd", 0.1254, 0.0666, 0.6688], ["Nd", 0.9312, 0.2543, 0.8675], ["O", 0.4582, 0.2753, 0.7621], ["O", 0.1656, 0.4521, 0.6993], ["Hf", 0.7364, 0.5331, 0.8736], ["Hf", 0.192, 0.5279, 0.9319], ["Nd", 0.2338, 0.7367, 0.6685], ["O", 0.7088, 0.466, 0.7281], ["O", 0.321, 0.6517, 0.9608], ["O", 0.7167, 0.1918, 0.9084], ["O", 0.5605, 0.5905, 0.6918], ["O", 0.6383, 0.6424, 0.8558], ["O", 0.063, 0.886, 0.8835], ["O", 0.8315, 0.1759, 0.647], ["O", 0.5681, 0.4977, 0.9049], ["Nd", 0.7598, 0.6983, 0.7988], ["Nd", 0.286, 0.7532, 0.8641], ["O", 0.4099, 0.1412, 0.9056], ["O", 0.682, 0.957, 0.7011], ["Hf", 0.3573, 0.1311, 0.7331], ["Hf", 0.5602, 0.129, 0.8762], ["Hf", 0.9869, 0.3182, 0.6736], ["O", 0.7865, 0.6482, 0.6473], ["O", 0.7013, 0.0992, 0.8518], ["O", 0.5578, 0.1243, 0.7991], ["O", 0.1723, 0.3332, 0.9584], ["O", 0.728, 0.0638, 0.7682], ["O", 0.7939, 0.9173, 0.8191], ["Nd", 0.0383, 0.0764, 0.8018], ["Nd", 0.3768, 0.3241, 0.9304], ["Hf", 0.6718, 0.006, 0.9318], ["O", 0.4667, 0.9543, 0.6465], ["O", 0.0132, 0.1768, 0.6996], ["O", 0.4944, 0.9475, 0.9075], ["Nd", 0.3607, 0.448, 0.6685], ["Hf", 0.8383, 0.3624, 0.934], ["O", 0.5304, 0.0117, 0.9624], ["O", 0.3282, 0.5052, 0.9068], ["O", 0.8295, 0.6727, 0.9602], ["O", 0.3324, 0.3033, 0.7121], ["O", 0.2888, 0.4809, 0.7539], ["Nd", 0.6306, 0.1227, 0.6764], ["O", 0.0589, 0.1898, 0.7601], ["O", 0.0059, 0.0166, 0.9599], ["O", 0.3841, 0.9998, 0.8547], ["Nd", 0.7314, 0.3066, 0.757], ["O", 0.0082, 0.3407, 0.9152], ["O", 0.5339, 0.5207, 0.7947], ["O", 0.333, 0.7608, 0.7093], ["O", 0.5147, 0.1068, 0.7206], ["Nd", 0.0127, 0.7398, 0.9223], ["O", 0.0133, 0.5028, 0.6507], ["Hf", 0.959, 0.5431, 0.8076], ["O", 0.3355, 0.2316, 0.6461], ["O", 0.1988, 0.8619, 0.9574], ["O", 0.8421, 0.3203, 0.7002], ["Nd", 0.5332, 0.511, 0.7402], ["Nd", 0.397, 0.6263, 0.7962], ["Nd", 0.3038, 0.916, 0.8014], ["O", 0.0096, 0.5038, 0.9586], ["Hf", 0.0162, 0.1609, 0.934], ["O", 0.0224, 0.1159, 0.8516], ["O", 0.4839, 0.8524, 0.8167], ["O", 0.1332, 0.3062, 0.646], ["Nd", 0.2293, 0.1, 0.8667], ["Nd", 0.8564, 0.8879, 0.8686], ["O", 0.8793, 0.8293, 0.7106], ["O", 0.9651, 0.4078, 0.8348], ["O", 0.356, 0.6348, 0.6452], ["O", 0.5966, 0.7416, 0.7599], ["Hf", 0.4393, 0.5206, 0.87], ["O", 0.3793, 0.3414, 0.853], ["O", 0.1523, 0.7061, 0.825], ["O", 0.1709, 0.6655, 0.9072], ["O", 0.3209, 0.7509, 0.7698], ["O", 0.5164, 0.5077, 0.9621], ["O", 0.628, 0.3269, 0.8614], ["O", 0.6689, 0.327, 0.6503], ["Nd", 0.1437, 0.6022, 0.7416], ["O", 0.249, 0.9598, 0.7561], ["O", 0.8614, 0.6333, 0.8398], ["O", 0.16, 0.8825, 0.6466], ["O", 0.6619, 0.8293, 0.955], ["Hf", 0.3774, 0.0082, 0.939], ["O", 0.0425, 0.6912, 0.7085], ["Nd", 0.5065, 0.3093, 0.8122], ["Nd", 0.8178, 0.5183, 0.6845], ["Hf", 0.6599, 0.0178, 0.8105], ["O", 0.967, 0.4346, 0.772], ["O", 0.8311, 0.164, 0.9581], ["Hf", 0.1732, 0.3161, 0.7293], ["O", 0.163, 0.1848, 0.908], ["O", 0.1584, 0.0227, 0.7145], ["O", 0.0166, 0.7008, 0.7714], ["O", 0.9234, 0.9586, 0.6435], ["O", 0.3662, 0.1552, 0.9624], ["O", 0.8522, 0.5032, 0.9049], ["O", 0.3482, 0.5995, 0.8469], ["Hf", 0.6705, 0.657, 0.9382], ["Nd", 0.8595, 0.0097, 0.7363], ["O", 0.7476, 0.4526, 0.7958], ["Nd", 0.5092, 0.8816, 0.7389], ["Nd", 0.7338, 0.8022, 0.6751], ["O", 0.8005, 0.7188, 0.904], ["O", 0.935, 0.8925, 0.7684]]}, "definitions": "The barrier for holes is the channel's valence edge less the insulator's, and that for electrons is the insulator's conduction edge less the channel's. By our own rule, the glass's valence edge passes over one filled level for every 20 anions, which in oxides usually puts it 0.2 to 0.7 eV under the highest, and with nitrogen can put it further. Its conduction edge passes over up to as many empty levels that are spread over fewer than ten atoms.", "run_times": ["r²SCAN and HSE06 on the channel's crystal in our DFT code (4 atoms): 11 s on 16 vCPUs (Intel Xeon).", "melt, quench and vibrations of the glass with PET-MAD, 6 runs (100 atoms): 715 to 1,890 s each on 4 vCPUs (AMD EPYC, Intel Xeon).", "r²SCAN relaxation of the glass in our DFT code, 6 runs (100 atoms): 227 to 576 s each on 16 vCPUs (AMD EPYC, Intel Xeon).", "levels of the glass in our DFT code, once with HSE06 and twice with dielectric-dependent PBE0, 6 runs (100 atoms): 357 to 734 s each on 16 vCPUs (AMD EPYC, Intel Xeon).", "melt and quench of the insulator on the channel with PET-MAD, 10 runs (277 atoms): 622 to 1,623 s each on 16 vCPUs (AMD EPYC, Intel Xeon).", "r²SCAN relaxation of the stack in our DFT code, 10 runs (367 atoms): 626 to 1,255 s each on 16 vCPUs (AMD EPYC, Intel Xeon)."]}